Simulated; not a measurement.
{"formula": "Na2Ni2TiS4", "space_group": "C2/m", "property": "magnetocrystalline anisotropy and orbital moments", "method": {"name": "r²SCAN with spin–orbit coupling, in the projected form, by second variation, summed by tetrahedra, without the spins' canting", "program": "dft", "known_error": "On 20 ferromagnetic metals in our tests, given their measured structures and orders, it had the measured easy direction for 16 and the anisotropy constant within a factor of two for 10, but another order can reverse its sign. r²SCAN has no unique form for spins that can tilt. On 60 random magnets with small cells, in the DFT code but with smearing, older PAW data and coarser k-meshes, the spin–orbit part in its multicollinear form, which we trust less, differed from the projected form's by a median of 21%, and had the other sign for 6."}, "notes": ["The anisotropy is for 0 K, and includes the dipolar energy. We haven't tested the orbital moments against measurements.", "An element's sites are numbered as they come in the structure.", "The remaining notes are on the crystal's structure and ground state.", "r²SCAN can give a metal moments that are too large, or that the real one lacks, and can choose the wrong order."], "caution": "The crystal's structure or ground state is in some doubt; see the notes after the results.", "structure": {"cell": {"a": 13.262, "b": 3.547, "c": 6.919, "beta": 110.86}, "sites": [["Na", "4i", 0.1325, 0, 0.5566], ["Ni", "4i", 0.3184, 0, 0.0087], ["Ti", "2a", 0, 0, 0], ["S", "4i", 0.2005, 0, 0.1938], ["S", "4i", 0.4865, 0, 0.2388]], "relaxed_in": "r²SCAN", "starting_structure": "a calculated one from the Alexandria database"}, "values": {"anisotropy_constant_MJ_per_m3": 0.23, "anisotropy_energy_meV_per_magnetic_atom": 0.11, "easy_axis": "b", "hard_axis": "[1 0 0.97]", "direction_is_clear_of_the_k_point_error": true, "spin_magnetisation_T": 0.13, "orbital_moments_μB": {"spins along b": {"Ni": 0.067, "Ti": -0.003}, "spins along [−0.10 0 1]": {"Ni": 0.066, "Ti": 0.002}}}, "ground_state": {"method": "r²SCAN", "program": "dft", "energy_above_hull_meV_per_atom": 30, "magnetic_order": "ferrimagnetic", "kind_of_order_is_decided_in_this_method": false}, "notes_on_the_results": {"notes": ["Spin–orbit coupling is added to the collinear state by second variation. In r²SCAN the spin moments within atomic spheres are Ni 0.77, Ti −0.27, S1 0.11, S2 0.05 μB.", "The easiest direction is b. Spins along [−0.10 0 1] cost 0.110 meV per magnetic atom more, and along [1 0 0.97], the hardest, 0.415. The barrier between the first two is K = 0.231 MJ/m³, to within about 0.033 from the k-points and how they are summed.", "In meV per magnetic atom, the energy along [−0.10 0 1] less that along b is made of +0.075 from spin–orbit coupling in second variation with smearing, +0.032 from removing the smearing and +0.003 from the dipolar fields between the atoms (without a sample's shape). Half the change in each element's spin–orbit energy is Na +0.000, Ni +0.112, Ti −0.001, S −0.038. That splits what two elements cause together equally between them, and would add up to the first part if second order were exact.", "Orbital moments are means over a site's atoms, projected on orthogonalised (Löwdin) atomic orbitals, in second variation, and positive where parallel to the atom's spin.", "The anisotropy field 2|K|/M would be 4.6 T and the hardness 4.31, but no field, magnetic hardness or energy product is given as a value where μ₀M is under 0.2 T.", "The dipolar part is summed over the spin density of the run without spin–orbit coupling. It leaves out each atom's field on itself, taking an atom to be all the points that lie nearest to it.", "In its projected form, r²SCAN sees the spin density only along the direction that is being tested, so a tilt of the spins away from that direction has no exchange field. Symmetry lets the spins cant when they lie along some of these directions. The projected form leaves out the energy of that canting, which can exceed the whole anisotropy, and reverse its sign.", "The finest k-mesh has 2,304 points. The directions' energies are summed on it by tetrahedra, which have no smearing but converge more slowly with the k-mesh. The density, the spin and orbital moments and the elements' shares have a Gaussian smearing of 0.1 eV. The PAW data and the cutoff, of 528 eV, are the defaults of the DFT code.", "The remaining notes are on the crystal's structure and ground state.", "The magnetic order is undecided, since the lowest states are too close to rank with confidence."]}, "run_times": {"this_property": ["r²SCAN single point (9 atoms, 288 k-points, spin-polarised): 32 s on 4 vCPUs (Intel Xeon).", "NumPy and SciPy, dipolar sum over the spin density: 5 s on 4 vCPUs (Intel Xeon).", "r²SCAN single point with force-theorem magnetic anisotropy, continued from the converged state (9 atoms, 288 k-points, 2,304-point k-mesh for the non-self-consistent bands, spin-polarised): 3.9 min on 4 vCPUs (Intel Xeon).", "Together these used 18 vCPU-minutes."]}}